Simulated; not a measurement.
{"formula": "Sc3HfZr4", "space_group": "Pmn2_1", "property": "Bader charges", "method": {"name": "r²SCAN, with Bader's analysis of the density", "program": "our DFT code", "known_error": "In our tests on over 100 crystals, our DFT code's and VASP's mean charges of an element differed by 0.01 e in the median, and by about 0.3 e at most, in perchlorates, where our DFT code's match a calculation with all the electrons."}, "notes": ["Sites are numbered by element in the order of the structure's list, and are given only where an element's atoms differ by 0.05 e or more.", "A Bader charge is not an oxidation state: in a salt it's usually smaller, and in an alloy it also counts how the atoms share the space.", "Our own script averages the atoms' charges, and gives any maximum of the density on a bond between two like atoms of a non-metal or metalloid to those atoms.", "Electrons between the atoms, as in an electride, count as an atom's unless the density has a maximum there.", "The values leave out spin–orbit coupling."], "values": {"mean_charges_e": {"Sc": 1.09, "Hf": -1.33, "Zr": -0.49}, "charges_of_unlike_sites_e": {"Zr1": -0.37, "Zr2": -0.29, "Zr3": -0.64}, "mean_basin_volumes_Å3": {"Sc": 14.7, "Hf": 34.1, "Zr": 27.7}}, "structure": {"cell": {"a": 10.202, "b": 6.576, "c": 5.635}, "sites": [["Sc", "2a", 0, 0.1246, 0], ["Sc", "4b", 0.2488, 0.1263, 0.3452], ["Hf", "2a", 0, 0.8646, 0.5037], ["Zr", "2a", 0, 0.378, 0.5062], ["Zr", "2a", 0, 0.624, 0.0122], ["Zr", "4b", 0.2501, 0.6207, 0.3402]], "relaxed_in": "r²SCAN", "starting_structure": "a calculated one from the Alexandria database"}, "ground_state": {"method": "r²SCAN", "program": "our DFT code", "energy_above_hull_meV_per_atom": 33, "magnetic_order": "none"}, "run_times": {"this_property": ["Our DFT code, r²SCAN single point with Bader charges (16 atoms, 240 k-points): 42 s on 16 vCPUs (AMD EPYC)."]}}